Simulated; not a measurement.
{"formula": "CaF2", "space_group": "Fm-3m", "property": "a dopant's or impurity's charge states, levels and formation energy", "of": {"defect": "interstitial As"}, "series": ["Guests between the atoms in CaF2 (Fm-3m)", "As between the atoms in different crystals"], "results": {"r²SCAN": {"method": {"name": "r²SCAN supercell at one k-point, searched from several starting structures in PBEsol, corrected for its size, and set against HSE06's band edges, with the energies of the states that are stable or nearly so from a larger supercell of 117 atoms", "program": "VASP 6.6.1 for the supercells and the alignment of the band edges, and our DFT code for the host's permittivities, gap in HSE06 and competing phases, with our own scripts for the search, the relaxations and the size correction", "known_error": "As it's run here, against 10 measured levels of interstitials (all in Si or Ge), this method was 0.08 eV off on average, or 7% of the gap (18% at worst), where guessing mid-gap is 27% off. Any that it didn't find in the gap (2) count as at its edge. That passed our mark. The tests of the method as it's run here weren't blind: the calculation, and our rules for which values count, were refined after results on those cases had been seen, though nothing was fitted to them. Formation energies were checked only for 8 interstitial 3d metals in Si, and were 0.43 eV (16%) from measured ones on average, and mostly too low.", "formation_energies": "They are VASP's, all lowered by 0.14 eV, which is our DFT code's difference from it on single points at a charge of +2, each with its own elements. That is because VASP's PAW files here are lighter. At a charge of +4 the shifted energy still lies about 0.22 eV above our DFT code's."}, "values": {"host_band_gap_in_HSE06_eV": 9.44, "stable_charges": null, "transition_levels": [{"charges": "+4/+3", "above_valence_band_eV": null, "below_conduction_band_eV": null}, {"charges": "+3/+2", "above_valence_band_eV": 4.14, "below_conduction_band_eV": 5.3}, {"charges": "+2/+1", "above_valence_band_eV": 4.72, "below_conduction_band_eV": 4.72}, {"charges": "+1/0", "above_valence_band_eV": 6.02, "below_conduction_band_eV": 3.42}, {"charges": "0/-1", "above_valence_band_eV": 6.06, "below_conduction_band_eV": 3.39}, {"charges": "-1/-2", "above_valence_band_eV": null, "below_conduction_band_eV": null}, {"charges": "-2/-3", "above_valence_band_eV": null, "below_conduction_band_eV": null}], "formation_energy_with_fermi_level_at_valence_band_top_eV": {"+4": null, "+3": -7.65, "+2": -3.5, "+1": 1.22, "0": 7.24, "-1": 13.3, "-2": null, "-3": null}, "formation_energy_with_fermi_level_in_mid_gap_eV": 5.94, "growth_for_these_energies": {"favours_the_defect": "most", "chemical_potentials_from_elements_at_0_K_eV": {"As": 0.0}, "in_equilibrium_with": ["elemental As"]}, "unpaired_electrons": {"+4": 1, "+3": 0, "+2": 1, "+1": 0, "0": 1, "-1": 0, "-2": 1, "-3": 0}, "capture_of_a_carrier": {"charge_before": 1, "captures": "hole", "zero_phonon_line_eV": 4.72, "relaxation_energy_eV": 2.29, "mean_phonon_energy_meV": null, "huang_rhys_factor": null, "classical_barrier_to_nonradiative_capture_eV": null, "emission_peak_if_radiative_eV": 2.44, "emission_width_at_300_K_eV": null}}, "bader_charges": {"method": "Bader's partition of r²SCAN's density in our DFT code, on VASP's structures and spins, in units of e. They are usually much smaller than formal charges.", "by_the_cell's_charge": {"+4": {"guest": 2.53, "nearest_neighbours": [{"element": "F", "count": 6, "mean_charge": -0.71, "in_the_perfect_crystal": -0.85}]}, "+3": {"guest": 2.09, "nearest_neighbours": [{"element": "F", "count": 4, "mean_charge": -0.75, "in_the_perfect_crystal": -0.85}]}, "+2": {"guest": 1.42, "nearest_neighbours": [{"element": "F", "count": 4, "mean_charge": -0.78, "in_the_perfect_crystal": -0.85}]}, "+1": {"guest": 0.74, "nearest_neighbours": [{"element": "F", "count": 4, "mean_charge": -0.79, "in_the_perfect_crystal": -0.85}]}, "0": {"guest": 0.09, "nearest_neighbours": [{"element": "F", "count": 2, "mean_charge": -0.79, "in_the_perfect_crystal": -0.85}]}, "−1": {"guest": -0.58, "nearest_neighbours": [{"element": "Ca", "count": 1, "mean_charge": 1.56, "in_the_perfect_crystal": 1.69}, {"element": "F", "count": 2, "mean_charge": -0.8, "in_the_perfect_crystal": -0.85}]}, "−2": {"guest": -1.23, "nearest_neighbours": [{"element": "Ca", "count": 4, "mean_charge": 1.59, "in_the_perfect_crystal": 1.69}, {"element": "F", "count": 5, "mean_charge": -0.85, "in_the_perfect_crystal": -0.85}]}, "−3": {"guest": -1.97, "nearest_neighbours": [{"element": "Ca", "count": 4, "mean_charge": 1.57, "in_the_perfect_crystal": 1.69}]}}}, "second_code": {"method": "Our DFT code repeated the stable states in r²SCAN as single points on VASP's structures and spins, with its own PAW files and its own energies of the elements. It then searched each for a lower electronic state, with the spin free and the atoms held. The structures, the band edges, any change in a larger supercell and any hydrogen-like estimate are taken from the first calculation, so those aren't checked.", "levels_above_valence_band": {"(+3/+2)": {"VASP_eV": 4.14, "dft_eV": 4.22, "difference_as_percent_of_the_gap": 0.9}, "(+2/+1)": {"VASP_eV": 4.72, "dft_eV": 4.71, "difference_as_percent_of_the_gap": -0.1}, "(+1/0)": {"VASP_eV": 6.02, "dft_eV": 5.99, "difference_as_percent_of_the_gap": -0.3}, "(0/−1)": {"VASP_eV": 6.06, "dft_eV": 6.05, "difference_as_percent_of_the_gap": -0.1}}, "formation_energy_from_the_elements_in_mid_gap": {"VASP_eV": 6.08, "dft_eV": 5.94, "difference_as_percent": -2.3}, "search_by_charge": {"+4": "It found no state more than 0.05 eV lower.", "+3": "It found no state more than 0.05 eV lower.", "+2": "It found no state more than 0.05 eV lower.", "+1": "It found no state more than 0.05 eV lower.", "0": "It found no state more than 0.05 eV lower.", "−1": "It found no state more than 0.05 eV lower.", "−2": "It found no state more than 0.05 eV lower.", "−3": "It found no state more than 0.05 eV lower."}}, "g0w0": {"method": "Our DFT code ran G₀W₀ from r²SCAN, without spin–orbit coupling, on the host's own cell, with a k-mesh of 4×4×4, and on the defect's closed shells, with the supercell's 60 sites and one k-point. A closed shell's quasiparticle gives the level with the atoms held, and our own code corrects that for the cell's size, taking its charge as a point. VASP's energy of the relaxation that follows is added where an electron leaves, and subtracted where one arrives. A level that takes several electrons at once is the mean of its steps. These levels weren't converged in the cell's size or checked against measurements, and a d or f level can depend strongly on the functional from which G₀W₀ starts.", "host's_gap_eV": 11.57, "levels": {"(+3/+2)": {"r²SCAN's_level_as_percent_of_HSE06's_gap": 44, "G₀W₀'s_level_above_its_valence_band_eV": 5.63, "as_percent_of_its_gap": 49, "steps": [{"from_charge": 3, "to_charge": 2, "G₀W₀'s_level_with_the_atoms_held_eV": 8.92, "r²SCAN's_relaxation_energy_in_the_first_supercell_eV": 3.03, "change_in_a_larger_supercell_eV": -0.26}]}, "(+2/+1)": {"r²SCAN's_level_as_percent_of_HSE06's_gap": 50, "G₀W₀'s_level_above_its_valence_band_eV": 6.15, "as_percent_of_its_gap": 53, "steps": [{"from_charge": 1, "to_charge": 2, "G₀W₀'s_level_with_the_atoms_held_eV": 3.7, "change_in_a_larger_supercell_eV": -0.21}]}, "(+1/0)": {"r²SCAN's_level_as_percent_of_HSE06's_gap": 64, "G₀W₀'s_level_above_its_valence_band_eV": 7.55, "as_percent_of_its_gap": 65, "steps": [{"from_charge": 1, "to_charge": 0, "G₀W₀'s_level_with_the_atoms_held_eV": 10.4, "r²SCAN's_relaxation_energy_in_the_first_supercell_eV": 2.92, "change_in_a_larger_supercell_eV": 0.07}]}, "(0/−1)": {"r²SCAN's_level_as_percent_of_HSE06's_gap": 64, "G₀W₀'s_level_above_its_valence_band_eV": 7.6, "as_percent_of_its_gap": 66, "steps": [{"from_charge": -1, "to_charge": 0, "G₀W₀'s_level_with_the_atoms_held_eV": 6.25, "r²SCAN's_relaxation_energy_in_the_first_supercell_eV": 1.34, "change_in_a_larger_supercell_eV": 0.02}]}}}}, "HSE06": {"method": {"name": "HSE06 supercell at one k-point, with the atoms relaxed from where r²SCAN left them after a search in PBEsol, and corrected for its size, with r²SCAN's changes of energy in a larger supercell of 117 atoms", "program": "Our DFT code, after the semilocal runs in VASP 6.6.1, with our own scripts for the search, the relaxations and the size correction", "known_error": "As it's run here, against 9 measured levels of interstitials (all in Si or Ge), this method was 0.13 eV off on average, or 12% of the gap (28% at worst), where guessing mid-gap is 26% off. Any that it didn't find in the gap (2) count as at its edge. That missed our pass mark, since it lacked over a fifth of the levels. It gave no value for 1 more. The tests of the method as it's run here weren't blind: the calculation, and our rules for which values count, were refined after results on those cases had been seen, though nothing was fitted to them."}, "values": {"stable_charges": null, "transition_levels": null}}, "DD-RSH-CAM": {"method": {"name": "DD-RSH-CAM supercell at one k-point, with the atoms relaxed from where r²SCAN left them after a search in PBEsol, and corrected for its size, with r²SCAN's changes of energy in a larger supercell of 117 atoms", "program": "Our DFT code, after the semilocal runs in VASP 6.6.1, with our own scripts for the search, the relaxations and the size correction", "known_error": "As it's run here, against 9 measured levels of interstitials (all in Si or Ge), this method was 0.23 eV off on average, or 20% of the gap (54% at worst), and mostly too high, where guessing mid-gap is 26% off. Any that it didn't find in the gap (2) count as at its edge. That missed our pass mark, since it lacked over a fifth of the levels. It gave no value for 1 more. The tests of the method as it's run here weren't blind: the calculation, and our rules for which values count, were refined after results on those cases had been seen, though nothing was fitted to them."}, "values": {"stable_charges": null, "transition_levels": null}}}, "formation_energy_from_the_elements_in_mid_gap": {"about": "The guest comes from its element at 0 K, and any atom that it replaces returns to its own, so no compound limits their chemical potentials. The Fermi level is in the middle of HSE06's gap, and each method has its own lowest charge there. The elements have r²SCAN's structures and magnetic orders in each method, but for weak moments and moves worth under 0.05 eV, and any change that r²SCAN found in a larger supercell is added in each. Unless it's noted otherwise, the r²SCAN and rev-vdW-DF2 values are VASP's, shifted by our DFT code's difference from it on single points in r²SCAN. The HSE06 value comes from the same code and supercells as its levels, with no dispersion forces. The rev-vdW-DF2 value comes from single points in VASP on r²SCAN's structures and spins, at each charge within 0.5 eV of the lowest in r²SCAN. HSE06's and rev-vdW-DF2's formation energies haven't been checked against measurements. The charge in mid-gap is +2 in r²SCAN, +1 in rev-vdW-DF2.", "r²SCAN": {"program": "VASP, shifted towards our DFT code", "charge": 2, "energy_eV": 5.94}, "HSE06": {"no_value": "It isn't settled in this method."}, "rev-vdW-DF2": {"program": "VASP, shifted towards our DFT code", "charge": 1, "energy_eV": 5.64}, "agreement": {"on_the_sign": "they agree", "spread_eV": 0.3, "spread_as_percent_of_the_mean_size": 5}}, "explaining_quantities": {"about": "These are for the first supercell, and the charges that came out stable, except those whose energy is only an estimate. Each functional relaxes from the last one's structure, and stops once it's predicted to gain under 8 meV more (16 in r²SCAN, after its first step), so distances may be a few hundredths of an Å off its own minimum, or still the last one's. One k-point can split bonds that should be equal, by as much as 6% for a soft centre in a narrow gap, and so a splitting of that size doesn't show a real distortion. A guest's move off its site may be false too. Orbitals are Kohn–Sham ones at the supercell's one k-point, which misses the band edges, and count from that functional's own valence-band top with no correction for the cell's charge, so they aren't transition levels. The nearest atoms needn't all be bonded.", "host_band_edges_on_r²SCAN's_structure_with_the_mean_potentials_aligned": {"r²SCAN": {"valence_band_top_eV": 0.0, "conduction_band_bottom_eV": 8.04}, "HSE06": {"valence_band_top_eV": -1.04, "conduction_band_bottom_eV": 8.41}}, "host_static_permittivity_in_r²SCAN_principal_values": [7.2, 7.2, 7.2], "r²SCAN": {"moments_and_shares": "within VASP's atomic spheres", "by_charge": {"+4": {"is_settled": false, "nearest_atoms_Å": {"F": [1.82, 1.82, 1.86, 1.86, 2.07, 2.1]}, "largest_move_of_a_host_atom_Å": 2.54, "the_cell's_moment_μB": 1, "moment_on_the_guest_μB": 0.3, "highest_filled_orbital": {"eV": 1.25, "percent_on_the_guest": 33}, "lowest_empty_orbital": {"eV": 2.38, "percent_on_the_guest": 35}}, "+3": {"is_settled": false, "nearest_atoms_Å": {"F": [1.89, 1.89, 1.9, 1.9]}, "largest_move_of_a_host_atom_Å": 2.53, "the_cell's_moment_μB": 0, "highest_filled_orbital": {"eV": 0.32, "percent_on_the_guest": 25}, "lowest_empty_orbital": {"eV": 6.39, "percent_on_the_guest": 54}}, "+2": {"is_settled": false, "nearest_atoms_Å": {"F": [2.0, 2.0, 2.01, 2.01]}, "largest_move_of_a_host_atom_Å": 2.32, "the_cell's_moment_μB": 1, "moment_on_the_guest_μB": 0.41, "highest_filled_orbital": {"eV": 3.42, "percent_on_the_guest": 62}, "lowest_empty_orbital": {"eV": 5.4, "percent_on_the_guest": 64}}, "+1": {"is_settled": false, "nearest_atoms_Å": {"F": [2.06, 2.06, 2.06, 2.06]}, "largest_move_of_a_host_atom_Å": 1.22, "the_cell's_moment_μB": 0, "highest_filled_orbital": {"eV": 3.41, "percent_on_the_guest": 65}, "lowest_empty_orbital": {"eV": 7.02, "percent_on_the_guest": 48}}, "0": {"is_settled": false, "nearest_atoms_Å": {"F": [2.05, 2.05], "Ca": [2.58, 2.59]}, "largest_move_of_a_host_atom_Å": 1.0, "the_cell's_moment_μB": 1, "moment_on_the_guest_μB": 0.41, "highest_filled_orbital": {"eV": 4.06, "percent_on_the_guest": 65}, "lowest_empty_orbital": {"eV": 5.13, "percent_on_the_guest": 70}}, "-1": {"is_settled": false, "nearest_atoms_Å": {"F": [2.11, 2.22], "Ca": [2.49, 2.6]}, "largest_move_of_a_host_atom_Å": 1.54, "the_cell's_moment_μB": 0, "highest_filled_orbital": {"eV": 4.65, "percent_on_the_guest": 69}, "lowest_empty_orbital": {"eV": 7.25, "percent_on_the_guest": 48}}, "-2": {"is_settled": false, "nearest_atoms_Å": {"Ca": [2.59, 2.64, 2.65, 2.68], "F": [2.74, 2.91, 3.0, 3.09, 3.1, 3.17]}, "largest_move_of_a_host_atom_Å": 2.81, "the_cell's_moment_μB": 1, "moment_on_the_guest_μB": 0.39, "highest_filled_orbital": {"eV": 4.95, "percent_on_the_guest": 66}, "lowest_empty_orbital": {"eV": 5.92, "percent_on_the_guest": 63}}, "-3": {"is_settled": false, "nearest_atoms_Å": {"Ca": [2.63, 2.65, 2.67, 3.1], "F": [3.26]}, "largest_move_of_a_host_atom_Å": 3.81, "the_cell's_moment_μB": 0, "highest_filled_orbital": {"eV": 4.67, "percent_on_the_guest": 69}, "lowest_empty_orbital": {"eV": 8.46, "percent_on_the_guest": 7}}}}}, "structure": {"host": {"relaxed_in": "r²SCAN", "relaxed_by": "our DFT code", "cell": {"a": 5.438}, "sites": [["Ca", "4a", 0, 0, 0], ["F", "8c", 0.25, 0.25, 0.25]], "starting_structure": "a measured one from the Crystallography Open Database"}, "defect_in_r²SCAN": {"supercell_vectors_Å": [[-2.719, 5.438, 8.157], [8.157, 5.438, 2.719], [-8.157, 5.438, -2.719]], "the_16_nearest_atoms_from_the_guest_by_charge_Å": {"+4, not settled": [["F", 1.2, 1.0, -0.92], ["F", 1.1, -1.06, 0.99], ["F", 0.46, 1.23, 1.32], ["F", 0.49, -1.24, -1.3], ["F", -1.28, 1.12, -1.18], ["F", -1.42, -1.09, 1.1], ["F", -2.15, 1.51, 1.38], ["F", -2.16, -1.44, -1.47], ["Ca", -3.07, 0.08, -0.1], ["Ca", 2.24, 0.07, 2.81], ["Ca", 2.31, 0.02, -2.8], ["Ca", 2.41, -2.84, -0.05], ["Ca", 2.32, 2.91, -0.07], ["Ca", -0.54, -2.73, 2.75], ["F", 3.4, 1.45, 1.33], ["Ca", -0.62, -2.74, -2.76]], "+3, not settled": [["F", 0.88, 1.18, -1.17], ["F", 0.87, -1.19, 1.18], ["F", 0.84, 1.21, 1.21], ["F", 0.84, -1.21, -1.2], ["F", -1.86, 1.38, -1.4], ["F", -1.89, -1.39, 1.38], ["F", -1.89, -1.4, -1.4], ["F", -1.91, 1.4, 1.38], ["Ca", -2.99, 0.0, -0.02], ["Ca", 2.31, 0.01, 2.81], ["Ca", 2.34, 0.0, -2.79], ["Ca", 2.37, -2.82, -0.03], ["Ca", 2.37, 2.82, -0.03], ["Ca", -0.52, 2.74, 2.74], ["Ca", -0.51, -2.75, -2.73], ["Ca", -0.53, -2.74, 2.75]], "+2, not settled": [["F", 0.46, -1.39, -1.37], ["F", 0.46, 1.39, -1.37], ["F", 0.45, -1.39, 1.38], ["F", 0.45, 1.39, 1.38], ["F", -2.33, 1.43, -1.44], ["F", -2.33, -1.44, -1.44], ["F", -2.34, 1.44, 1.43], ["F", -2.34, -1.44, 1.44], ["Ca", -3.19, 0.0, -0.01], ["Ca", 1.85, 0.0, 2.81], ["Ca", 1.91, 0.0, -2.79], ["Ca", 1.93, 2.82, -0.01], ["Ca", 1.93, -2.82, -0.01], ["F", 3.14, -1.35, 1.35], ["F", 3.14, 1.35, 1.35], ["F", 3.16, -1.38, -1.38]], "+1, not settled": [["F", 1.45, -0.04, 1.47], ["F", 1.46, -0.04, -1.45], ["F", -1.45, -0.05, -1.47], ["F", -1.47, -0.04, 1.45], ["Ca", 0.0, -2.7, -0.01], ["Ca", 0.01, 1.34, 2.79], ["Ca", 2.79, 1.34, -0.01], ["Ca", -2.8, 1.35, 0.01], ["Ca", -0.01, 1.34, -2.8], ["F", 1.39, 2.64, 1.39], ["F", 1.39, 2.64, -1.39], ["F", -1.4, 2.64, 1.39], ["F", -1.39, 2.63, -1.4], ["F", 1.49, -2.99, 1.52], ["F", 1.51, -2.99, -1.5], ["F", -1.52, -2.99, 1.49]], "0, not settled": [["F", -0.58, 0.53, 1.89], ["F", 0.52, -0.6, -1.89], ["Ca", 1.7, -1.94, -0.02], ["Ca", -1.83, 1.83, 0.08], ["F", 2.55, -0.11, 1.48], ["F", -2.67, 0.07, -1.38], ["F", -0.19, 2.75, -1.42], ["F", 2.87, -0.25, -1.16], ["F", 0.05, -2.76, 1.47], ["F", -0.2, 2.92, 1.35], ["F", -2.96, 0.14, 1.28], ["F", 0.04, -2.96, -1.29], ["Ca", 1.25, 1.38, -2.71], ["Ca", -1.4, -1.4, 2.74], ["Ca", -1.41, -1.45, -2.73], ["Ca", 1.3, 1.4, 2.81]], "-1, not settled": [["F", -0.79, -0.8, 1.78], ["F", 0.67, 0.52, -2.06], ["Ca", -1.62, -1.86, -0.38], ["Ca", 1.89, 1.73, -0.46], ["Ca", -1.09, 1.44, 2.3], ["Ca", 1.47, -1.34, 2.2], ["F", -2.98, -0.34, 0.65], ["F", 0.29, 2.89, 1.04], ["F", 0.07, -2.96, 0.91], ["F", -2.49, -0.08, -1.92], ["F", 3.02, 0.08, 0.96], ["F", 0.06, -2.69, -1.85], ["F", 0.31, 2.96, -1.75], ["F", 3.11, 0.13, -1.72], ["Ca", -1.13, 1.41, -3.07], ["Ca", 1.54, -1.31, -3.06]], "-2, not settled": [["Ca", -1.51, -1.73, 1.21], ["Ca", 1.63, 1.63, 1.28], ["Ca", -1.33, 1.51, -1.73], ["Ca", 1.58, -1.28, -1.75], ["F", 0.24, -2.69, -0.44], ["F", 0.12, 2.9, -0.23], ["F", -2.95, 0.29, -0.49], ["F", 0.56, 0.55, 2.99], ["F", 3.08, 0.05, -0.38], ["F", 0.12, 0.11, -3.17], ["F", -2.58, -0.03, 2.42], ["F", 0.13, -2.48, 2.6], ["F", -2.75, -2.6, -0.42], ["F", 2.98, 0.11, 2.43], ["F", 0.1, 2.98, 2.44], ["F", -2.61, 2.88, -0.29]], "-3, not settled": [["Ca", 0.94, 2.31, 0.84], ["Ca", -2.31, -0.96, 0.86], ["Ca", 0.81, -1.1, -2.29], ["Ca", -1.76, 1.74, -1.87], ["F", 2.42, -2.08, -0.66], ["F", -0.55, 3.24, -0.66], ["F", 0.91, 1.41, 2.92], ["F", -1.3, -2.94, 1.12], ["F", 3.02, 1.42, 0.77], ["F", -1.47, -0.85, 2.98], ["F", 0.23, -3.1, -1.52], ["F", -3.38, 0.52, -0.58], ["F", -0.44, 0.49, -3.49], ["Ca", 0.82, -0.77, 3.49], ["Ca", 0.77, -3.55, 0.57], ["F", 1.71, -2.41, 2.2]]}}}, "notes": {"on all the methods": ["Charges from +5 to −3 were calculated, in a supercell of 60 atoms whose images lie 10.2 Å apart. There, at one mean-value k-point, away from Γ, VASP relaxed 146 defect structures with PBEsol, and then, with r²SCAN, the best at each charge that the defect held. A relaxation stops, often at its first step in the second functional, once it is predicted to gain under 4 meV more in the first or 8 meV in the second (16 after its first step), and that gain is counted. One that runs out of steps may have up to 50 meV left. The size correction (after Kumagai and Oba) uses a static permittivity of 7.2. Of the structures in PBEsol, 84 began from random places, at charges of +5, +3, +2, +1, 0, −1 and −2, and six of these came to no usable end. Where PBEsol left other forms near the best there, the lowest few were relaxed in r²SCAN too. Last, 18 in PBEsol began from the best structure of a nearby charge. That stage, with its finds carried to nearby charges, lowered the first supercell's own state by 2.31 eV at +4, 1.57 eV at +3, 1.11 eV at +2, 0.34 eV at 0, 0.08 eV at −2 and 4.25 eV at −3. Since the first supercell's size can decide between close structures, seven more of them, at charges of +3, −1 and −2, were relaxed in r²SCAN in a larger one too. So were seven that came of relaxing a winner's structure at a nearby charge in the first supercell, at charges of +1, 0, −1, −2 and −3. For the charge −1 such a structure lies 0.13 eV (1% of HSE06's gap) below the earlier choice there, and 0.17 eV above it in the first supercell. It takes that one's place in both cells. For the charge −2 such a structure lies 0.24 eV (3% of HSE06's gap) below the earlier choice there, and 0.14 eV above it in the first supercell. It takes that one's place in both cells. For the charge −3 such a structure lies 0.75 eV (8% of HSE06's gap) below the earlier choice there, and 0.43 eV below it in the first supercell. It began from a structure that had won at −2, and takes the earlier one's place in both cells. A structure that was replaced didn't go on to the hybrids, in which it could be the lower.", "Only its likeliest places and some random ones were calculated, so a lower one may have been missed.", "A guest that takes a host atom's site, and leaves that atom between the others, can count as this defect too, but the search often misses such forms. The values aren't compared with those of the two as separate defects, which may cost less.", "Every value leaves out spin–orbit coupling, which in r²SCAN hardly changes the host's gap.", "The host was relaxed with its symmetry kept. On a coarser k-mesh that both codes took, VASP's gap with the supercell's PAW files differs from our DFT code's in HSE06 by −0.006 eV (−0.1%), and in DD-RSH-CAM by −0.030 eV (−0.2%).", "DD-RSH-CAM's share of exact exchange comes from the electronic permittivity in r²SCAN, and wasn't made self-consistent. Fitted to the screening in the random-phase approximation on r²SCAN's bands, its inverse range is 1.51 Å⁻¹.", "The search can still miss a lower structure. In 91 settled defects of a random sample, twelve further random starting structures at each charge that they held lowered the least energy at some Fermi level by over 0.1 eV in 11, in r²SCAN's first supercell. The median of those falls was 0.4 eV (17% of the gap), and the largest 1.9 eV. Counting unstable charges too, 27 of 424 states fell by over 0.1 eV. This record's values include no such further random structures.", "At a charge of 0 and −2, the stage with random starts replaced the search's earlier state, for a gain of under 0.5 eV. That earlier state may not have gone on to any larger supercell or hybrid, where it could be the lower. ", "To scale any error here, 0.1 eV is 1.1% of this crystal's gap in HSE06. The tests and other runs of ours that the methods' notes cite mostly used earlier builds of the programs."], "on r²SCAN": ["Aligned by the mean electrostatic potential, HSE06's valence-band top lies 1.04 eV below r²SCAN's, and its conduction-band bottom 0.37 eV above r²SCAN's, whose gap is 8.04 eV with the supercell's settings. Unless it is said below, a deep level stays put while those edges move, so its depth changes by that edge's shift.", "With r²SCAN, VASP also relaxed the states that are stable or nearly so in a larger supercell, of 117 atoms whose images lie 12.8 Å apart, and corrected them likewise. That changed their energies by +0.44 eV at +4, +0.36 eV at +3, +0.10 eV at +2, −0.11 eV at +1, −0.04 eV at 0, −0.03 eV at −1, −0.13 eV at −2 and −0.15 eV at −3. The results include those changes, while the structures are the first cell's. Any other charge takes the change of the nearest one that was repeated, or of that one's earlier structure where the larger cell chose another. Counting from the valence-band top, and with the structures that the larger cell chose, the first cell alone gave (+4/+3) at 0.57 eV; (+3/+2) at 4.40 eV; (+2/+1) at 4.93 eV; (+1/0) at 5.96 eV; (0/−1) at 6.04 eV; (−1/−2) at 6.73 eV; (−2/−3) at 6.86 eV. Not all of that is settled. A still larger cell might move (+3/+2) and (+2/+1) by up to as much again, either way. For the charge −3 the larger cell seems to have fallen into a lower form. Relaxed again in r²SCAN from DD-RSH-CAM's structure, the first cell reaches a like one, 0.27 eV below its earlier state. So at that charge r²SCAN's structure, orbitals and any capture are that form's, as are any single points on it, while its energy is still the larger cell's.", "At a charge of −3, it has 4 Ca at 2.63 to 3.10 Å, and one F atom has moved 3.8 Å away from it. At a charge of −2, with one unpaired electron and 71% of the atoms' spin on one As, it has 4 Ca at 2.59 to 2.68 Å and 5 F at 2.74 to 3.10 Å, and 2 F atoms have moved 2.4 to 2.8 Å away from it. At a charge of −1, it has 2 F at 2.11 to 2.22 Å and 1 Ca at 2.49 Å, and one F atom has moved 1.5 Å away from it. At a charge of 0, with one unpaired electron and 77% of the atoms' spin on one As, it has 2 F at 2.05 Å, and 2 F atoms have moved 0.9 to 1.0 Å away from it. At a charge of +1, it has 4 F at 2.06 Å, and one Ca atom has moved 1.2 Å away from it.", "At a charge of +5 it or the atoms near it can rearrange, but the best such structure that was found misses being stable by 0.73 eV where it comes nearest: it has 6 F at 1.72 to 1.75 Å, and 2 F atoms have moved 1.6 to 1.7 Å away from it.", "At a charge of +1 the defect can capture a hole from the valence-band top, which frees 4.72 eV. The atoms then move, by 9.2 amu^½ Å in mass-weighted distance, and give 2.29 eV to phonons, so the emission peaks at 2.44 eV. That relaxation includes its change of −0.37 eV from the first supercell to the larger one in r²SCAN, since that cell changed the two charges' energies unequally. The motion and its forces are only those within the cell. Any error in HSE06's gap passes into these energies. So this capture's relaxation probably includes a step from one well to another, which one pair of parabolas doesn't describe, and no phonon energy, Huang–Rhys factor, barrier or width is given. The hole is taken from its band's edge, though by this method it first traps itself in this crystal, by 1.76 eV, which would lower the zero-phonon line by as much. In our tests of an earlier version of this method in GaN, emission peaks were 0.15 to 0.9 eV too low, or 4 to 26% of its gap.", "At a charge of +4 and −3 at least one starting structure didn't settle, or moved atoms too far out for this cell, and is left out. At a charge of +5 the search's last stage found a form 2.7 eV lower in PBEsol. It isn't counted, since it moved atoms too far out for this cell, may have distorted the crystal as a whole, or didn't settle in r²SCAN, so such a state isn't ruled out, and the energy and levels at that charge may be off by as much. At a charge of −2 the search's last stage found a form 0.3 eV lower in PBEsol. It isn't counted, since it moved atoms too far out for this cell, may have distorted the crystal as a whole, or didn't settle in r²SCAN, so such a state isn't ruled out, and the energy and levels at that charge may be off by as much. At a charge of −3 the search's last stage found a form 0.4 eV lower in PBEsol. It isn't counted, since it moved atoms too far out for this cell, may have distorted the crystal as a whole, or didn't settle in r²SCAN, so such a state isn't ruled out, and the energy and levels at that charge may be off by as much. The search stops at a charge of −3, though the defect may have room for more electrons. So a level may be missing, and the formation energy too high where the Fermi level is high.", "At a charge of −2 a lower form was found that couldn't be counted, so its energy and levels aren't settled. At a charge of −3 a lower form was found that couldn't be counted, so its energy and levels aren't settled. A form at a charge of +5, which couldn't be counted, may leave +4 unstable, so the energy and levels at +4 aren't settled. At a charge of +5 a lower form was found that couldn't be counted, and it may be stable.", "These numbers aren't settled, and are only for information. The charges that came out stable are +4, +3, +2, +1, 0, −1, −2 and −3. With the Fermi level at the valence-band top, the formation energy came out at −7.41 eV at a charge of +5, −8.13 eV at +4, 19.93 eV at −2 and 26.77 eV at −3. Counted from the valence-band top, the runs put the level (+4/+3) at 0.49 eV, the level (−1/−2) at 6.63 eV and the level (−2/−3) at 6.84 eV.", "With the Fermi level less than 2.55 eV above the valence-band top its energy is below zero, so it would form until it had pushed the Fermi level back.", "The size correction reaches 4.5 eV in the first supercell, so the energy at a charge of +4 and +3 is less sure. The charge 0 is stable by only 0.02 eV, which is within this method's error, so it may not be stable at all. Its structure at a charge of +4, +3 and +2 isn't described here, and may differ by bonds that are broken or made. HSE06 often makes so wide a gap too narrow, by a few tenths of an eV or, in the widest, by over 2 eV, so levels may lie further from one edge or both than is given, and one just inside the true gap may be missed. The edges' error also passes into the formation energies of charged states, and of those with a shallow or localised carrier.", "The chemical potentials rest on energies at 0 K in r²SCAN, by our DFT code, of the elements, the host and any competing phases, each relaxed within its symmetry and searched for lower magnetic states in small cells. Those phases were picked from lists of known and predicted crystals by earlier calculations and learned potentials' estimates, so one may have been missed. Unmeasured cells that seem to be only the host with a little of the guest weren't counted.", "At a charge of +4 and +3 it has in effect taken one Ca's site in the first supercell, so the atom without a site is the host's.", "At a charge of −2 it has in effect taken one F's site in the first supercell, so the atom without a site is the host's.", "At a charge of −3 it has pushed one F so far that it may have taken that atom's site, and left that atom as the interstitial. The two may then cost less apart.", "Only the nearest neighbours are listed, so longer bonds may be left out."], "on HSE06": ["Our DFT code then relaxed the perfect cell and nine of the defect's structures in HSE06, on the same lattice. The perfect cell's atoms hardly moved. The valence-band top is the perfect cell's highest level, moved by HSE06's step from its k-point to the true top, and the gap of 9.4 eV is HSE06's by our DFT code.", "At each structure's end our DFT code searched for a lower electronic state, with the net spin free. The atoms were held in that search, so it can miss a state that is lower only once they have moved. For the states that count it found none more than 0.03 eV lower.", "With r²SCAN, VASP also relaxed the states that are stable or nearly so in a larger supercell, of 117 atoms whose images lie 12.8 Å apart, and corrected them likewise. That changed their energies by +0.44 eV at +4, +0.36 eV at +3, +0.10 eV at +2, −0.11 eV at +1, −0.04 eV at 0, −0.03 eV at −1, −0.13 eV at −2 and −0.15 eV at −3. HSE06 wasn't run in that cell, and its energies at those charges are given the same changes. A still larger cell might move a level by up to as much again, either way. Any other charge takes the change of the nearest one that was repeated, or of that one's earlier structure where the larger cell chose another.", "Its levels in HSE06 aren't settled, since not every run finished soundly.", "Counting from the valence-band top, the study from r²SCAN's energies, in the same gap, has (+4/+3) at 0.49 eV; (+3/+2) at 4.14 eV; (+2/+1) at 4.72 eV; (+1/0) at 6.02 eV; (0/−1) at 6.06 eV; (−1/−2) at 6.63 eV; (−2/−3) at 6.84 eV. Not all of that study's levels are settled.", "These further numbers aren't settled. A state at a charge of −3 isn't counted, since in the hybrid even the atoms far from the defect moved a long way. If it is counted, then by HSE06's own states, at +5, +4, +3, +2, +1, 0, −1, −2 and −3, (+4/+3) lies 0.73 eV above the valence-band top, (+3/+2) lies 4.37 eV above the valence-band top, (+2/+1) lies 4.69 eV above the valence-band top, (+1/0) lies 3.31 eV below the conduction-band bottom, (0/−1) lies 3.29 eV below the conduction-band bottom and (−1/−3) lies 2.77 eV below the conduction-band bottom."], "on DD-RSH-CAM": ["Our DFT code then relaxed the perfect cell and nine of the defect's structures in DD-RSH-CAM, on the same lattice. The perfect cell's atoms hardly moved. The valence-band top is the perfect cell's highest level, moved by DD-RSH-CAM's step from its k-point to the true top, and the gap of 13.3 eV is DD-RSH-CAM's by our DFT code. DD-RSH-CAM's share of exact exchange falls from 100% at short range to 46% at long range, which is the inverse of the crystal's electronic permittivity, and is half way between at 0.3 Å.", "At each structure's end our DFT code searched for a lower electronic state, with the net spin free. The atoms were held in that search, so it can miss a state that is lower only once they have moved. For the states that count it found none more than 0.03 eV lower.", "With r²SCAN, VASP also relaxed the states that are stable or nearly so in a larger supercell, of 117 atoms whose images lie 12.8 Å apart, and corrected them likewise. That changed their energies by +0.44 eV at +4, +0.36 eV at +3, +0.10 eV at +2, −0.11 eV at +1, −0.04 eV at 0, −0.03 eV at −1, −0.13 eV at −2 and −0.15 eV at −3. DD-RSH-CAM wasn't run in that cell, and its energies at those charges are given the same changes. A still larger cell might move a level by up to as much again, either way. Any other charge takes the change of the nearest one that was repeated, or of that one's earlier structure where the larger cell chose another. An exception is a charge of −3, where DD-RSH-CAM's energy is changed by +0.12 eV instead. There the larger cell seems to have fallen into a lower form that DD-RSH-CAM's cell already has, and whose gain would otherwise count twice. Relaxed in r²SCAN from DD-RSH-CAM's structure, and corrected likewise, the first cell too ends below its earlier energy, by at least the part that is left out.", "Its levels in DD-RSH-CAM aren't settled, since not every run finished soundly.", "Counting from the valence-band top, the study from r²SCAN's energies, in HSE06's gap of 9.4 eV, has (+4/+3) at 0.49 eV; (+3/+2) at 4.14 eV; (+2/+1) at 4.72 eV; (+1/0) at 6.02 eV; (0/−1) at 6.06 eV; (−1/−2) at 6.63 eV; (−2/−3) at 6.84 eV. That puts (+4/+3) 8.96 eV, (+3/+2) 5.30 eV, (+2/+1) 4.72 eV, (+1/0) 3.42 eV, (0/−1) 3.39 eV, (−1/−2) 2.81 eV and (−2/−3) 2.60 eV below HSE06's conduction-band bottom. Not all of that study's levels are settled.", "These further numbers aren't settled. A state at a charge of +4 isn't counted, since in the hybrid even the atoms far from the defect moved a long way. If it is counted, then by DD-RSH-CAM's own states, at +5, +4, +3, +2, +1, 0, −1, −2 and −3, (+5/+4) lies 3.50 eV above the valence-band top, (+4/+3) lies 3.68 eV above the valence-band top, (+3/+2) lies 6.01 eV below the conduction-band bottom, (+2/+1) lies 5.97 eV below the conduction-band bottom, (+1/0) lies 4.51 eV below the conduction-band bottom, (0/−1) lies 4.35 eV below the conduction-band bottom, (−1/−2) lies 3.99 eV below the conduction-band bottom and (−2/−3) lies 3.28 eV below the conduction-band bottom."]}, "run_times": ["HSE06 single point, with a search for lower states, in our DFT code (60 atoms): 194 s on 8 vCPUs (AMD EPYC).", "HSE06 relaxation, with a search for lower states, in our DFT code, 10 runs (60 to 61 atoms): 82 to 2,074 s each on 8 vCPUs (AMD EPYC, Intel Xeon).", "HSE06 band edges of the host in our DFT code (3 atoms): 7 s on 16 vCPUs (AMD EPYC).", "DD-RSH-CAM single point, with a search for lower states, in our DFT code (60 atoms): 270 s on 8 vCPUs (AMD EPYC).", "DD-RSH-CAM relaxation, with a search for lower states, in our DFT code, 10 runs (60 to 61 atoms): 139 to 2,689 s each on 8 vCPUs (AMD EPYC, Intel Xeon).", "DD-RSH-CAM band edges of the host in our DFT code (3 atoms): 8 s on 16 vCPUs (AMD EPYC).", "r²SCAN single point, with a search for lower states, in our DFT code, 9 runs (60 to 61 atoms): 30 to 194 s each on 8 vCPUs (AMD EPYC, Intel Xeon).", "r²SCAN single point of a reference in our DFT code (2 atoms): 6 s on 8 vCPUs (AMD EPYC).", "G₀W₀ of the host in our DFT code (3 atoms): 6 s on 16 vCPUs (AMD EPYC).", "G₀W₀ of a doped supercell in our DFT code, 4 runs (61 atoms): 107 to 257 s each on 16 vCPUs (AMD EPYC, Intel Xeon)."]}